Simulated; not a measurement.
{"formula": "U2CmO6", "space_group": "Cc", "property": "relaxed structure and formation energy", "method": {"name": "r²SCAN+U (U = 1 eV on uranium)", "program": "dft", "known_error": "On oxides and halides of Ce and uranium in our tests, it missed measured formation enthalpies by 0.04 eV per atom on average. Its competing phases and elements may have used any of our builds. Put on one zero, their energies agreed within 0.13 meV per atom in nine of ten, but about one magnetic run in fifty ended in another state."}, "notes": ["DFT took every step of the relaxation. No distortion of lower symmetry was looked for, except any that an order of spins or orbitals brings, so the crystal may be unstable against one.", "The values with spin–orbit coupling rest on a further run, with no atom moved and the spins started along c. All the others leave it out.", "The hull is built from a list of measured and predicted phases of these elements, in the same method. Most of those were relaxed by a learned potential and then loosely by DFT, which in a few left the potential's cell as it was.", "The energies of the metals with a U, and of O₂, F₂ and Cl₂, each have a shift that is fitted to measured formation enthalpies.", "The density takes Cm's mass number as 247.", "A label such as U1 counts that element's sites, in the structure's order.", "Nearly all the compounds of Cm from which the hull is built are copies of like elements' compounds, so a missing competing phase is likelier than usual.", "The moments on uranium are the spins alone, without the orbital moment, which opposes the spin and is usually as large or larger. The real moments on uranium, and their order, may be quite different, or they may vanish.", "The formation energy isn't corrected for spin–orbit coupling.", "In our tests on UO₂, CeO₂ and CeF₃, the gap in r²SCAN+U was about 1 to 3 eV too narrow (against the measured gaps in Chen and Kaltsoyannis, J. Phys. Chem. C 126, 11426, 2022; Lukens et al., Chemical Science, 2023; and Itoh et al., Journal of Luminescence, 2009).", "With spin–orbit coupling a gap in r²SCAN+U is usually too narrow, so it needn't be nearer the real one than the gap without.", "r²SCAN+U can choose the wrong magnetic order, or give one to a crystal that really has none.", "With a U, an order of the f orbitals can distort a crystal far more than it really does."], "caution": "Some of these results are doubtful; see the notes after them.", "structure": {"cell": {"a": 19.622, "b": 3.907, "c": 6.81, "beta": 109.95}, "sites": [["U", "4a", 0, 0.2378, 0], ["U", "4a", 0.167, 0.2525, 0.5003], ["Cm", "4a", 0.3343, 0.2555, 0.0006], ["O", "4a", 0.05, 0.2688, 0.3832], ["O", "4a", 0.1291, 0.2217, 0.1294], ["O", "4a", 0.1979, 0.2763, 0.8657], ["O", "4a", 0.2801, 0.2385, 0.6144], ["O", "4a", 0.3792, 0.243, 0.3774], ["O", "4a", 0.4668, 0.2658, 0.1318]], "relaxed_in": "r²SCAN+U (U = 1 eV on uranium)", "before_relaxation": {"source": "a guess, made by putting other elements into another crystal's structure, with its cell estimated from like compounds, by learned potentials and a fit to DFT's volumes", "space_group": "P-3m1", "cell": {"a": 3.871, "c": 9.294}, "sites": [["U", "2d", "1/3", "2/3", 0.3344], ["Cm", "1a", 0, 0, 0], ["O", "2c", 0, 0, 0.2697], ["O", "2d", "1/3", "2/3", 0.1027], ["O", "2d", "1/3", "2/3", 0.5781]]}}, "values": {"formation_energy_eV_per_atom": -3.658, "energy_above_hull_meV_per_atom": 11, "band_gap_eV": 0.59, "gap_is_direct": false, "least_direct_gap_eV": 0.62, "density_g_per_cm3": 11.09, "volume_Å3_per_atom": 13.63, "magnetic_order": "ferromagnetic", "kind_of_order_is_decided_in_this_method": false, "net_moment_μB_per_formula_unit": 10.0, "band_gap_with_spin_orbit_eV": 0.4, "dimensions_of_bonding": 3, "is_polar": true, "nearest_neighbours_Å": {"U–O": 2.09, "Cm–O": 2.4}, "neighbours": {"U1": "8 O at 2.23 to 2.46 Å [UO₈ cube]", "U2": "8 O at 2.09 to 2.45 Å [UO₈ cube]", "Cm": "8 O at 2.40 to 2.52 Å [CmO₈ cube]", "O1 and O2": "4 U at 2.16 to 2.46 Å", "O3 and O6": "3 U at 2.23 to 2.43 Å and 1 Cm at 2.45 to 2.52 Å", "O4 and O5": "1 U at 2.09 to 2.23 Å and 3 Cm at 2.40 to 2.49 Å"}, "shortest_distances_of_other_pairs_Å": {"U–Cm": 3.76, "U–U": 3.8, "Cm–Cm": 3.9}, "lowest_mixture_of_other_formulas": [{"formula": "UCmO4", "space_group": "R-3m", "share_of_atoms": 0.667, "formation_energy_eV_per_atom": -3.656, "structure_is_by_analogy": true}, {"formula": "UO2", "space_group": "Cmce", "share_of_atoms": 0.333, "formation_energy_eV_per_atom": -3.696, "structure_is_from": "our own calculations"}], "energy_above_that_mixture_meV_per_atom": 11}, "notes_on_the_results": {"notes": ["The crystal's relaxation began in space group P-3m1 with 9 atoms in the primitive cell, and didn't keep that symmetry.", "Through its 8 O, each U shares edges with 9 U and 3 Cm. Through its 8 O, Cm shares edges with 6 U and 6 Cm.", "The formation energy is relative to uranium's fitted energy, antiferromagnetic distorted double hcp Cm and O₂'s fitted energy.", "Another structure of this formula, one built by analogy with a form of U₂PuO₆, in space group Imm2, lies 9 meV per atom above the crystal.", "Uranium and curium have no stable isotopes, so this crystal is radioactive.", "The magnetic order is undecided, since an order that lay near or below parallel spins in rougher runs has no final run on this structure.", "Occupations of the f shells' natural orbitals, out of 1 for each spin, with U = 1 eV on uranium: U1, majority 0.98, 0.97, 0.15, 0.10, 0.06 × 2, 0.05 and minority 0.12, 0.06, 0.05 × 2, 0.04 × 2, 0.03; U2, majority 0.98, 0.29, 0.22, 0.14, 0.11, 0.08, 0.07 and minority 0.21, 0.14, 0.10, 0.09, 0.07, 0.06, 0.04. These 5f orbitals are found without spin–orbit coupling, which would mix them, so the real states are combinations of them.", "The electrons with a U may settle in several states, and this is the lowest that a search found in this cell. The orbitals with a U have less symmetry than the starting structure, and the atoms were free to follow.", "The band gap is indirect, from Γ to a point near k = (0.89, 0.48, −0.31). Both edges of the gap belong to the majority spin. The least direct gap within one spin lies at Γ. Here k is in the reciprocal axes of the conventional cell.", "Spin–orbit coupling changes the gap by at most a third, and on average narrows the direct gaps by under a third of the least one, so the bands are taken not to be inverted by it."]}, "run_times": {"relaxation_and_ground_state": ["r²SCAN+U single point, 18 runs (9 atoms, spin-polarised): from 39 s to 5.8 min (both of those: 72 k-points) on 4 vCPUs, summing to 43 min.", "r²SCAN+U single point, 41 runs (spin-polarised): from 49 s (9 atoms, 168 k-points, light settings) to 16 min (36 atoms, 42 k-points, light settings) on 16 vCPUs, summing to 2.6 h.", "r²SCAN+U single point (36 atoms, 256 k-points, spin-polarised): 51 min on 32 vCPUs (Intel Xeon).", "r²SCAN+U search for the lowest filling of the orbitals, 3 runs (9 atoms, spin-polarised, light settings): from 2.2 min (24 k-points) to 12 min (36 k-points) on 4 vCPUs, summing to 16 min.", "r²SCAN+U search for the lowest filling of the orbitals (36 atoms, 8 k-points, spin-polarised, light settings): 3.7 min on 16 vCPUs (Intel Xeon).", "r²SCAN+U relaxation, 13 runs (spin-polarised): from 3.9 min (18 atoms, 200 k-points, 2 steps) to 96 min (36 atoms, 48 k-points, 12 steps) on 16 vCPUs, summing to 4.6 h.", "r²SCAN+U relaxation, 9 runs (spin-polarised): from 19 min (18 atoms, 512 k-points, 2 steps) to 4.4 h (36 atoms, 48 k-points, 24 steps) on 32 vCPUs (Intel Xeon), summing to 11 h.", "r²SCAN+U relaxation, with its SCF unconverged, 8 runs (spin-polarised): from 4.3 min (18 atoms, 96 k-points) to 2.3 h (36 atoms, 48 k-points, 8 steps) on 16 vCPUs, summing to 4.3 h.", "r²SCAN+U relaxation, unfinished (36 atoms, 80 k-points, spin-polarised): 5.0 h on 16 vCPUs (Intel Xeon).", "r²SCAN+U relaxation, stopped by an error (18 atoms, 512 k-points, spin-polarised): 21 min on 16 vCPUs (Intel Xeon).", "r²SCAN+U single point, with its SCF unconverged (36 atoms, 256 k-points, spin-polarised): 38 min on 32 vCPUs (Intel Xeon).", "r²SCAN+U single point, out of memory (36 atoms, 256 k-points, spin-polarised): 5 s on 32 vCPUs (Intel Xeon).", "r²SCAN+U single point with band energies, 3 runs (18 atoms, spin-polarised): from 2.6 min (64 k-points, bands at 19 k-points) to 6.7 min (160 k-points, bands at 139 k-points) on 16 vCPUs (Intel Xeon), summing to 16 min.", "r²SCAN+U+SOC single point with band energies, 2 runs (18 atoms, 64 k-points): 25 min (bands at 19 k-points) and 1.8 h (with a search for the band edges over many further k-points) on 16 vCPUs (Intel Xeon).", "Together these used 725 vCPU-hours."]}}